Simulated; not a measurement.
{"formula": "TmAu3", "space_group": "Pmmn", "property": "band gap", "method": {"name": "HSE06, without phonons or spin–orbit coupling", "program": "our DFT code", "known_error": "In our tests HSE06 closed several narrow gaps, of up to 0.3 eV, and an optical one of 0.75 eV. A zero can also be false where the real crystal has a lower symmetry."}, "notes": ["The remaining notes are on the crystal's structure and ground state.", "Tm is calculated as trivalent, with its 4f electrons held in the core, so their moment and levels are left out. Its PAW file is pslibrary's, regenerated with an added f projector that was set by agreement with VASP.", "The ground state's values with spin–orbit coupling are our DFT code's without it, plus the changes that VASP finds in r²SCAN, since our DFT code can't add it with our PAW files that hold 4f electrons in the core."], "caution": "The crystal's structure or ground state is in some doubt; see the notes after the results.", "values": {"band_gap_eV": 0.0}, "structure": {"origin_choice": 2, "cell": {"a": 4.966, "b": 6.07, "c": 5.083}, "sites": [["Tm", "2a", 0.25, 0.25, 0.1557], ["Au", "2b", 0.25, 0.75, 0.1633], ["Au", "4e", 0.25, 0.5054, 0.6614]], "relaxed_in": "r²SCAN", "starting_structure": "a calculated one from the Materials Project"}, "ground_state": {"method": "r²SCAN", "program": "our DFT code", "energy_above_hull_meV_per_atom": 0, "band_gap_eV": 0.0, "band_gap_with_spin_orbit_eV": 0.0, "magnetic_order_without_4f_moments": "none"}, "notes_on_the_results": {"notes": ["The remaining notes are on the crystal's structure and ground state.", "Learned potentials relaxed some other structures of this formula and put them higher, and DFT didn't calculate them, so one may still be lower."]}, "run_times": {"this_property": ["Our DFT code, HSE06 single point with band energies (8 atoms, 108 k-points, bands at 8 k-points): 3.1 min on 16 vCPUs (AMD EPYC)."]}}